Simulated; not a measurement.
{"formula": "Y1.25In0.75O3", "space_group": "Ia-3", "property": "random alloy", "of": {"alloy": "(Y1-xInx)2O3", "x": 0.375}, "method": {"name": "r²SCAN on a special quasirandom cell of 120 atoms, at 0 K and without the entropy of mixing; the gap is HSE06's without spin–orbit coupling, self-consistent on one k-point, plus what a dense mesh adds in the end members, and with degenerate band edges averaged", "program": "The DFT code, and icet 4.0 for the arrangement", "known_error": "In our tests on crystals other than halides to which it gave 4 to 6 eV, HSE06 missed 14 measured band gaps by 0.4 eV on average, nearly always too narrow, and 28 edges of absorption by as much, either way; in 15 alloys, mostly of tetrahedral semiconductors, its bowing was 0.2 eV off on average."}, "notes": ["The distances are means over each shared site's 6 nearest atoms.", "In is spread evenly over 2 kinds of site, though real atoms may prefer one.", "The formation energy is relative to hcp Y (ferromagnetic in r²SCAN, unlike the real metal; the moments lower it by about 40 meV per atom), tetragonal In and O₂ molecules.", "Our list of phases has no other structure of this formula, so none was compared."], "values": {"band_gap_eV": 4.17, "band_gap_with_spin_orbit_eV": 4.17, "gap_type": "indirect", "valence_top_at": "H", "conduction_bottom_at": "Γ", "least_direct_gap_eV": 4.28, "bowing_at_this_x_eV": 1.71, "end_members_gaps_in_this_structure_eV": {"Y2O3": 5.65, "In2O3": 2.6}, "mixing_energy_meV_per_atom": 31.7, "interaction_parameter_eV_per_shared_site": 0.338, "formation_energy_eV_per_atom": -3.082, "density_g_per_cm3": 5.71, "volume_Å3_per_atom": 14.26, "volume_above_vegards_law_percent": 0.2, "mean_nearest_neighbour_distances_Å": {"Y–O": 2.27, "In–O": 2.22}}, "structure": {"cell": {"a": 10.449}, "sites": [[{"Y": 0.625, "In": 0.375}, "8a", 0, 0, 0], [{"Y": 0.625, "In": 0.375}, "24d", 0.2824, 0, 0.25], ["O", "48e", 0.0975, 0.1415, 0.6303]], "relaxed_in": "r²SCAN", "starting_structure": "one between the relaxed Y2O3 and In2O3, both begun in the structure of Y2O3, which is a measured one from the Crystallography Open Database"}, "ground_state": {"method": "r²SCAN", "program": "dft", "energy_above_hull_meV_per_atom": 32}, "notes_on_the_results": {"notes": ["The bowing is of the gap from H to Γ, which is 5.68 eV in Y2O3 and 2.74 in In2O3.", "The structure is the supercell's average, in Y2O3's symmetry, and the atoms lie up to 0.14 Å from its sites. A learned potential took the relaxation's first steps, and DFT finished it."]}, "run_times": {"this_property": ["The learned potential PET-MAD, first guess at the structure, which DFT may not use, 2 runs (40 atoms): 11 to 13 s each on 4 vCPUs.", "r²SCAN single point, 6 runs (40 atoms): from 15 s (4×4×4 k-mesh) to 59 s (3×3×3 k-mesh, spin-polarised) on 4 vCPUs, summing to 3.6 min.", "r²SCAN single point (40 atoms, 5×5×5 k-mesh): 11 s on 16 vCPUs (Intel Xeon).", "r²SCAN relaxation, 5 runs: from 9 s (40 atoms, 3×3×3 k-mesh, 2 steps) to 7.8 min (120 atoms, 2×2×2 k-mesh, 5 steps) on 16 vCPUs, summing to 9.7 min.", "r²SCAN single point with band energies, 2 runs (40 atoms, 3×3×3 k-mesh): 2 s (bands at 12 k-points) and 3 s (bands at 26 k-points) on one H100 GPU.", "r²SCAN single point with band energies, 2 runs: 28 s (40 atoms, 3×3×3 k-mesh, bands at 25 k-points) and 7.9 min (120 atoms, 1 k-point, bands at 14 k-points) on 16 vCPUs.", "r²SCAN single point with band energies, 3 runs (40 atoms): from 17 s (3 k-points, bands at 3 k-points) to 22 s (3×3×3 k-mesh, bands at 2 k-points) on 4 vCPUs (Intel Xeon), summing to 57 s.", "The learned potential PET-MAD, relaxations of the shaken end members, with the choice of their supercell (120 atoms): 39 s on 4 vCPUs (Intel Xeon).", "HSE06 single point with band energies, 3 runs (40 atoms, bands at 3 k-points): from 2.3 min (3 k-points) to 2.9 min (2×2×2 k-mesh) on 16 vCPUs, summing to 7.9 min.", "HSE06 single point with band energies (40 atoms, 3×3×3 k-mesh, bands at 3 k-points): 1.8 min on 32 vCPUs (AMD EPYC).", "icet and the learned potential PET-MAD, search for a special quasirandom structure, and its relaxation to start DFT from (120 atoms): 39 s on 4 vCPUs (Intel Xeon).", "r²SCAN+SOC single point with band energies, 2 runs (40 atoms, 3 k-points, bands at 3 k-points): 96 s to 1.8 min each on 16 vCPUs.", "HSE06 single point with unfolded bands (120 atoms, 1 k-point, bands at 3 k-points): 31 min on 16 vCPUs (AMD EPYC).", "Together these used 18 vCPU-hours and 5 s of an H100.", "Its runs, timed or not, include those on its pure end members."]}}